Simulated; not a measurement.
{"material": "amorphous SiO₂/largely crystalline HfO₂ with an oxide layer of 75% Al and 25% La", "family": "dipole layers between amorphous silica and largely crystalline hafnia", "design": {"dopant": "Al", "codopant": "La", "share": 25}, "added_cations_1e14_per_cm2": {"Al": 5.44, "La": 1.81}, "method": "Learned potentials made this structure. NEP89 quenched the two films, and PET-MAD relaxed them, and then, with every mass set to 25 u, melted the middle of the stack at 5000 K, held it at 3200 K for 4.5 ps, cooled it to 1400 K in 9 ps and then to 100 K, and relaxed it. r²SCAN at 500 eV (PAW, Γ point, dipole correction) then relaxed it for up to 12 steps, towards 0.12 eV/Å. Atoms tagged 0 stayed where the potentials put them, and those tagged 2 moved as one body. The undoped stacks' and crystalline oxides' values were calculated beforehand in the DFT code, with the same PAW files. A threshold shift is the vacuum step of a blank, which is the same stack with a layer of HfO₂, less this stack's.", "check_against_measurements": "This method missed its check: for six elements, differences between mean shifts were 0.32 V off, where 0.25 was allowed and predicting no change gives 0.44. That supports a large change's direction, and not its size. The other quantities are unchecked. Measured with Al alone, in other stacks: +40 mV for each 10¹⁴/cm² (Suarez-Segovia et al., IEEE Electron Device Letters), and +0.12 V for 0.56 nm of its oxide (Zheng et al., IEEE Transactions on Electron Devices, 2022).", "limits": "There is no silicon channel, gate metal or fixed charge, and the layer was put at the interface by hand. The potentials have no explicit long-range electrostatics. PET-MAD's energies favour large dipoles more than r²SCAN's do, so it probably exaggerates differences between layers. The slab's free faces can set its gap. The melt's height is fixed by an assumed volume for each oxide, which the added thickness mostly repeats.", "note": "This is one small glass. Its step scatters from glass to glass by 0.6 to 1.2 V, depending on the layer, so only the mean of many is a prediction. A state's shares are as the DFT code divides it among the atoms, and another division would give other shares.", "zero_of_the_shifts": "The blank only adds HfO₂ to HfO₂, which should shift nothing, yet its vacuum step lies 0.26 ± 0.05 V from that of the stack with no layer, for an unknown cause. So the zero of these shifts is unsure by about that much, and those from the blank were mostly more negative than the measured ones. This layer's mean shift is negative from the blank and positive from the stack with no layer, so the calculation doesn't show which way it moves a threshold.", "threshold_shift_of_all_cells_V": {"mean": -0.22, "standard_error": 0.081, "cells": 126, "mean_from_the_stack_with_no_layer": 0.052}, "r2SCAN": {"vacuum_step_hafnia_less_silica_eV": -0.833, "slab_gap_eV": 4.192, "highest_filled_state_shares": {"O": 0.96, "Si": 0.0, "Hf": 0.04, "Al": 0.0, "La": 0.0}, "lowest_empty_state_shares": {"O": 0.13, "Si": 0.0, "Hf": 0.07, "Al": 0.01, "La": 0.79}, "threshold_shift_V": -0.174, "largest_force_left_eV_per_angstrom": 0.112, "dopants": {"Al": {"effective_coordination_number": 4.2, "oxygen_bond_angstrom": 1.793, "share_of_its_oxygens_on_Si": 0.22, "share_of_its_oxygens_on_Hf": 0.83}, "La": {"effective_coordination_number": 4.44, "oxygen_bond_angstrom": 2.411, "share_of_its_oxygens_on_Si": 0.67, "share_of_its_oxygens_on_Hf": 0.56}}, "Si_O_Si_bridges": 41, "oxygens_on_one_Si": 14, "O_O_bonds": 0}, "structure_from_the_learned_potentials": {"cell_angstrom": [10.5, 10.5, 29.0], "elements": "O Si O Si O O O O O O Si O Si O O O O Si O Si O O O Si O O Si O O O O Si Si Si O O Si O Si O O O O O O O Si Si Si O Si O Si Si O Si O O O O Si O Si Si O O O O O O Si O O Hf O O Hf Hf Hf Hf O Hf O O Hf O Hf Hf Hf Hf O Hf O O O Hf O O Hf Hf O O O O O O O O O O O Hf Hf O O O O O Hf O Hf Hf O Hf Hf O O O Hf O O O O O O O Hf O O O O O O O Al La O Al Al Al O O O O Al O O O La O O O Al O", "tags": "01110011101001001010010001100110000011100011000111010000011110111111101121121222211212222111122112211222212212121121222121121112222112111112121111111111111111111111", "positions_angstrom": [[3.092, 1.121, 7.798], [10.234, 8.106, 12.232], [5.409, 6.232, 9.797], [5.623, 7.759, 10.36], [2.183, 6.984, 6.007], [3.866, 6.94, 8.048], [1.722, 2.152, 9.926], [10.325, 7.484, 10.726], [2.134, 3.83, 12.084], [9.058, 6.115, 8.716], [3.517, 9.867, 10.596], [5.565, 9.463, 7.64], [1.804, 0.98, 8.764], [0.179, 4.976, 10.304], [3.583, 2.873, 5.984], [0.832, 9.074, 6.646], [8.602, 1.148, 10.309], [8.568, 6.41, 7.206], [2.187, 10.164, 9.683], [7.041, 9.083, 8.202], [3.903, 4.361, 8.281], [0.535, 9.529, 12.304], [1.005, 6.893, 8.319], [4.42, 4.039, 6.767], [9.868, 6.897, 6.317], [4.272, 7.537, 14.279], [5.326, 1.998, 11.129], [9.535, 0.22, 5.638], [8.294, 2.97, 8.267], [8.778, 8.595, 12.757], [4.373, 8.685, 9.935], [8.001, 0.454, 6.17], [0.483, 0.132, 6.372], [3.167, 1.306, 6.193], [6.786, 10.088, 5.432], [8.024, 4.979, 6.583], [3.496, 4.57, 11.672], [5.662, 7.594, 11.965], [8.423, 5.651, 18.492], [7.524, 7.674, 7.448], [7.779, 2.079, 5.992], [0.487, 0.898, 7.819], [6.913, 8.618, 9.769], [7.728, 4.915, 19.79], [7.997, 10.326, 7.7], [5.934, 3.531, 6.974], [3.774, 6.914, 6.403], [7.926, 2.493, 9.779], [1.523, 2.436, 11.52], [1.969, 1.343, 12.603], [7.532, 3.424, 6.916], [6.504, 6.137, 13.886], [3.947, 5.738, 9.154], [5.308, 9.598, 6.043], [4.627, 8.132, 5.692], [0.841, 7.464, 6.795], [4.285, 0.281, 5.626], [6.321, 2.28, 9.895], [6.121, 1.701, 12.539], [9.725, 4.866, 12.809], [9.776, 4.137, 11.376], [4.343, 5.45, 5.939], [10.443, 6.394, 9.51], [5.144, 6.722, 13.228], [8.329, 3.755, 10.783], [4.146, 5.443, 12.864], [1.321, 4.95, 14.67], [3.023, 5.546, 10.447], [10.42, 2.654, 11.733], [1.712, 0.873, 5.561], [10.458, 5.614, 14.069], [4.36, 0.764, 10.744], [3.602, 3.229, 21.561], [6.257, 9.101, 18.166], [4.222, 2.657, 14.671], [8.803, 8.476, 23.515], [2.167, 10.122, 13.465], [10.099, 3.224, 23.144], [2.188, 8.477, 22.043], [4.851, 3.225, 23.145], [6.323, 10.225, 21.753], [7.954, 1.456, 16.244], [8.445, 0.253, 14.682], [8.852, 6.724, 21.558], [8.838, 10.298, 19.506], [8.802, 1.478, 23.515], [10.099, 6.724, 23.143], [10.101, 10.224, 23.144], [7.436, 1.475, 22.04], [3.035, 4.225, 15.569], [4.861, 0.06, 17.996], [3.419, 3.358, 19.415], [4.505, 3.39, 11.273], [8.851, 10.224, 21.558], [3.554, 8.478, 23.519], [7.217, 5.052, 15.304], [0.964, 9.68, 14.984], [3.553, 4.981, 23.52], [2.187, 4.978, 22.044], [3.412, 10.037, 19.397], [3.144, 7.989, 16.96], [0.744, 4.975, 23.566], [3.553, 1.478, 23.518], [8.803, 4.976, 23.516], [1.074, 6.727, 21.755], [2.17, 0.032, 17.591], [8.853, 3.225, 21.557], [5.996, 8.474, 23.564], [7.951, 10.334, 17.537], [6.325, 3.224, 21.755], [4.758, 5.002, 18.972], [4.851, 10.224, 23.145], [0.872, 1.663, 17.534], [7.426, 8.873, 19.798], [5.995, 1.474, 23.566], [4.754, 8.235, 19.165], [1.074, 3.225, 21.756], [1.074, 10.227, 21.755], [7.438, 4.975, 22.04], [9.929, 1.577, 19.026], [2.186, 1.476, 22.044], [3.301, 6.746, 18.992], [2.4, 8.436, 19.901], [7.436, 8.475, 22.04], [4.086, 1.247, 16.368], [2.811, 1.415, 19.884], [8.874, 7.155, 18.342], [3.602, 10.226, 21.56], [4.85, 6.724, 23.144], [6.323, 6.724, 21.753], [3.603, 6.728, 21.56], [1.185, 6.644, 18.642], [7.26, 5.436, 17.342], [0.745, 8.475, 23.567], [7.286, 2.94, 17.733], [1.494, 3.191, 18.59], [8.534, 2.992, 19.393], [7.509, 1.429, 19.99], [2.596, 5.065, 17.292], [0.745, 1.474, 23.568], [10.44, 9.294, 19.382], [5.995, 4.974, 23.566], [4.512, 2.745, 17.784], [0.251, 8.387, 16.871], [1.804, 9.118, 16.473], [9.123, 8.613, 15.277], [9.762, 4.636, 18.38], [5.75, 4.175, 17.694], [4.399, 8.415, 15.743], [10.479, 7.842, 18.499], [2.302, 2.408, 16.183], [6.042, 8.321, 16.374], [9.866, 1.976, 16.355], [3.554, 10.006, 15.249], [1.109, 4.919, 18.437], [0.306, 7.12, 13.442], [3.234, 9.296, 12.076], [2.343, 5.019, 19.935], [8.91, 0.473, 12.382], [5.96, 1.093, 15.598], [7.319, 3.137, 14.751], [9.2, 5.836, 15.123], [5.861, 2.225, 14.201], [5.227, 4.72, 16.029]]}, "structure_after_r2SCAN": {"cell_angstrom": [10.5, 10.5, 29.0], "elements": "O Si O Si O O O O O O Si O Si O O O O Si O Si O O O Si O O Si O O O O Si Si Si O O Si O Si O O O O O O O Si Si Si O Si O Si Si O Si O O O O Si O Si Si O O O O O O Si O O Hf O O Hf Hf Hf Hf O Hf O O Hf O Hf Hf Hf Hf O Hf O O O Hf O O Hf Hf O O O O O O O O O O O Hf Hf O O O O O Hf O Hf Hf O Hf Hf O O O Hf O O O O O O O Hf O O O O O O O Al La O Al Al Al O O O O Al O O O La O O O Al O", "tags": "01110011101001001010010001100110000011100011000111010000011110111111101121121222211212222111122112211222212212121121222121121112222112111112121111111111111111111111", "positions_angstrom": [[3.092, 1.121, 7.798], [10.072, 8.157, 12.18], [5.404, 6.221, 9.808], [5.591, 7.772, 10.325], [2.183, 6.984, 6.007], [3.866, 6.94, 8.048], [1.687, 2.2, 9.866], [10.188, 7.485, 10.7], [2.082, 3.918, 12.069], [9.058, 6.115, 8.716], [3.473, 9.844, 10.491], [5.565, 9.463, 7.64], [1.804, 0.98, 8.764], [0.154, 4.994, 10.291], [3.583, 2.873, 5.984], [0.832, 9.074, 6.646], [8.523, 1.195, 10.377], [8.568, 6.41, 7.206], [2.117, 10.132, 9.623], [7.041, 9.083, 8.202], [3.903, 4.361, 8.281], [0.431, 9.531, 12.113], [1.005, 6.893, 8.319], [4.42, 4.039, 6.767], [9.868, 6.897, 6.317], [3.914, 7.584, 14.082], [5.172, 2.027, 10.96], [9.535, 0.22, 5.638], [8.294, 2.97, 8.267], [8.616, 8.7, 12.677], [4.346, 8.669, 9.845], [8.001, 0.454, 6.17], [0.483, 0.132, 6.372], [3.167, 1.306, 6.193], [6.786, 10.088, 5.432], [8.024, 4.979, 6.583], [3.446, 4.618, 11.596], [5.599, 7.675, 11.935], [7.824, 6.048, 18.314], [7.524, 7.674, 7.448], [7.779, 2.079, 5.992], [0.487, 0.898, 7.819], [6.896, 8.611, 9.757], [7.076, 5.267, 19.538], [7.997, 10.326, 7.7], [5.934, 3.531, 6.974], [3.774, 6.914, 6.403], [7.858, 2.513, 9.769], [1.464, 2.551, 11.438], [1.875, 1.399, 12.456], [7.532, 3.424, 6.916], [6.354, 6.506, 14.026], [3.947, 5.738, 9.154], [5.308, 9.598, 6.043], [4.627, 8.132, 5.692], [0.841, 7.464, 6.795], [4.285, 0.281, 5.626], [6.255, 2.299, 9.801], [5.788, 1.779, 12.434], [9.491, 4.936, 12.736], [9.662, 4.209, 11.32], [4.343, 5.45, 5.939], [10.429, 6.415, 9.503], [4.992, 6.835, 13.177], [8.224, 3.812, 10.727], [4.254, 5.42, 12.74], [1.0, 5.029, 14.609], [2.965, 5.637, 10.412], [10.365, 2.763, 11.67], [1.712, 0.873, 5.561], [10.157, 5.705, 14.015], [4.272, 0.764, 10.53], [2.923, 3.592, 21.264], [5.691, 9.371, 17.964], [3.791, 2.802, 14.494], [8.124, 8.838, 23.218], [2.046, 10.176, 13.281], [9.421, 3.587, 22.846], [1.509, 8.839, 21.746], [4.173, 3.587, 22.848], [5.644, 10.587, 21.456], [7.524, 1.62, 15.978], [7.965, 0.311, 14.527], [8.173, 7.086, 21.26], [8.248, 10.676, 19.238], [8.124, 1.84, 23.218], [9.42, 7.086, 22.846], [9.422, 10.586, 22.847], [6.758, 1.837, 21.743], [2.677, 4.319, 15.504], [4.361, 0.381, 17.855], [2.76, 3.736, 19.054], [4.331, 3.418, 11.013], [8.173, 10.586, 21.261], [2.875, 8.84, 23.222], [6.89, 5.087, 15.251], [0.708, 10.005, 14.702], [2.874, 5.344, 23.222], [1.508, 5.34, 21.747], [2.812, 10.34, 19.129], [2.584, 8.18, 16.615], [0.065, 5.337, 23.268], [2.874, 1.84, 23.221], [8.124, 5.339, 23.219], [0.396, 7.089, 21.457], [1.682, 0.152, 17.312], [8.174, 3.588, 21.26], [5.317, 8.836, 23.266], [7.354, 10.609, 17.342], [5.646, 3.587, 21.458], [4.195, 5.303, 18.767], [4.172, 10.586, 22.847], [0.395, 1.824, 17.434], [6.829, 9.221, 19.582], [5.316, 1.837, 23.269], [4.14, 8.505, 18.866], [0.395, 3.588, 21.459], [0.395, 10.589, 21.458], [6.759, 5.337, 21.743], [9.348, 1.942, 18.855], [1.508, 1.839, 21.747], [2.688, 7.047, 18.71], [1.772, 8.758, 19.609], [6.758, 8.838, 21.743], [3.621, 1.391, 16.16], [2.094, 1.738, 19.47], [8.249, 7.562, 18.143], [2.923, 10.588, 21.263], [4.172, 7.086, 22.846], [5.644, 7.087, 21.456], [2.924, 7.09, 21.262], [0.588, 7.015, 18.225], [6.703, 5.859, 17.131], [0.066, 8.838, 23.27], [6.807, 3.351, 17.373], [0.818, 3.545, 18.272], [7.956, 3.353, 19.127], [6.878, 1.805, 19.671], [2.143, 5.299, 17.187], [0.066, 1.837, 23.27], [9.896, 9.765, 18.858], [5.316, 5.336, 23.268], [3.964, 3.084, 17.494], [-0.467, 8.623, 16.422], [1.17, 9.263, 16.199], [8.129, 8.558, 15.055], [9.156, 5.048, 18.186], [5.213, 4.484, 17.5], [3.946, 8.551, 15.501], [9.865, 8.219, 18.113], [1.852, 2.533, 16.064], [5.594, 8.58, 16.152], [9.447, 2.098, 16.175], [3.374, 10.189, 14.96], [0.486, 5.273, 18.145], [0.077, 7.176, 13.399], [3.186, 9.296, 11.964], [1.662, 5.383, 19.658], [9.024, 0.59, 12.438], [5.527, 1.295, 15.466], [6.933, 3.235, 14.519], [8.866, 5.856, 15.042], [5.434, 2.354, 14.032], [4.802, 4.911, 15.785]]}, "run_times": ["melt and quench of 2 cells with the learned potential PET-MAD, 64 runs (164 atoms): 3,128 to 5,920 s each on 4 vCPUs (AMD EPYC).", "r²SCAN relaxation, 128 runs (164 atoms): 128 to 1,549 s each on 16 vCPUs (AMD EPYC, Intel Xeon).", "HSE06 single point, 4 runs (164 atoms): 584 to 747 s each on 16 vCPUs (Intel Xeon)."]}